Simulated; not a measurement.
{"series": "Grain boundaries in Fe (bcc): the misorientation of the (114) twin, on other planes through [1-10]", "what_changes": "the plane's inclination to (114)", "about": "These values are gathered from the members' own records, and the series may have further members that aren't given here. A pair of members is compared in the methods that have both. The methods disagree on it if two put it in opposite orders, each by more than any stated margin, and it's otherwise too close to tell if one is within that margin. Signs are counted likewise. A percentage is null where the mean size is within the margin. Agreement between methods doesn't show that they're right.", "quantities": [{"quantity": "the boundary's energy, in J/m²", "methods_and_checks": ["DFT at 0 K in the DFT code, on the lowest form that a search with potentials found, but for any that was set aside. The parted faces keep the boundary's repeat, with no larger reconstruction, and may keep part of the boundary. This sort missed its lab check, of clean boundaries in metals. The median of three of our higher-energy boundaries stood for a polycrystal. The energies were measured hot, and ours are at 0 K. Works of separation are unchecked."], "members": [{"member": "0.0°, Σ9 (114)[1-10] symmetric tilt boundary", "note": "r²SCAN gives bulk iron a moment of 2.65 μB, where our other three methods give 2.0 to 2.2, so it's the outlier in magnetism, though it's the main method here.", "r²SCAN": 1.486, "PBEsol": 1.666, "RPBE": 1.428}, {"member": "54.7°, Σ9 (552)/(-1-12)[1-10] asymmetric tilt boundary", "note": "r²SCAN gives bulk iron a moment of 2.65 μB, where our other three methods give 2.0 to 2.2, so it's the outlier in magnetism, though it's the main method here.", "r²SCAN": 1.331, "PBEsol": 2.069, "RPBE": 1.614}, {"member": "90.0°, Σ9 (221)[1-10] symmetric tilt boundary", "note": "r²SCAN gives bulk iron a moment of 2.65 μB, where our other three methods give 2.0 to 2.2, so it's the outlier in magnetism, though it's the main method here.", "r²SCAN": 1.382, "PBEsol": 1.937, "RPBE": 1.656}], "agreement": {"margin": 0.02, "PBEsol against r²SCAN": {"on_each_member's_sign": {"agree": 3, "disagree": 0}, "on_each_pair's_order": {"agree": 0, "disagree": 3}, "mean_difference": 0.491, "mean_absolute_difference_as_percent_of_the_mean_size": 35.1, "mean_absolute_difference_in_changes_between_members_as_percent_of_their_mean_size": 360.0}, "RPBE against r²SCAN": {"on_each_member's_sign": {"agree": 3, "disagree": 0}, "on_each_pair's_order": {"agree": 1, "disagree": 2}, "mean_difference": 0.166, "mean_absolute_difference_as_percent_of_the_mean_size": 14.6, "mean_absolute_difference_in_changes_between_members_as_percent_of_their_mean_size": 220.0}}}, {"quantity": "the work of separation, in J/m²", "methods_and_checks": ["DFT at 0 K in the DFT code, on the lowest form that a search with potentials found, but for any that was set aside. The parted faces keep the boundary's repeat, with no larger reconstruction, and may keep part of the boundary. This sort missed its lab check, of clean boundaries in metals. The median of three of our higher-energy boundaries stood for a polycrystal. The energies were measured hot, and ours are at 0 K. Works of separation are unchecked."], "members": [{"member": "0.0°, Σ9 (114)[1-10] symmetric tilt boundary", "note": "r²SCAN gives bulk iron a moment of 2.65 μB, where our other three methods give 2.0 to 2.2, so it's the outlier in magnetism, though it's the main method here.", "r²SCAN": 3.66, "PBEsol": 4.69, "RPBE": 3.19}, {"member": "54.7°, Σ9 (552)/(-1-12)[1-10] asymmetric tilt boundary", "note": "r²SCAN gives bulk iron a moment of 2.65 μB, where our other three methods give 2.0 to 2.2, so it's the outlier in magnetism, though it's the main method here.", "r²SCAN": 3.99, "PBEsol": 4.44, "RPBE": 3.19}, {"member": "90.0°, Σ9 (221)[1-10] symmetric tilt boundary", "note": "r²SCAN gives bulk iron a moment of 2.65 μB, where our other three methods give 2.0 to 2.2, so it's the outlier in magnetism, though it's the main method here.", "r²SCAN": 3.92, "PBEsol": 4.57, "RPBE": 3.12}], "agreement": {"margin": 0.04, "PBEsol against r²SCAN": {"on_each_member's_sign": {"agree": 3, "disagree": 0}, "on_each_pair's_order": {"agree": 0, "disagree": 3}, "mean_difference": 0.71, "mean_absolute_difference_as_percent_of_the_mean_size": 18.4, "mean_absolute_difference_in_changes_between_members_as_percent_of_their_mean_size": 175.8}, "RPBE against r²SCAN": {"on_each_member's_sign": {"agree": 3, "disagree": 0}, "on_each_pair's_order": {"agree": 1, "disagree": 1, "too_close_to_tell": 1}, "mean_difference": -0.69, "mean_absolute_difference_as_percent_of_the_mean_size": 17.9, "mean_absolute_difference_in_changes_between_members_as_percent_of_their_mean_size": 100.0}}}, {"quantity": "the excess volume, in Å³/Å²", "methods_and_checks": ["DFT at 0 K in the DFT code, on the lowest form that a search with potentials found, but for any that was set aside. The parted faces keep the boundary's repeat, with no larger reconstruction, and may keep part of the boundary. This sort missed its lab check, of clean boundaries in metals. The median of three of our higher-energy boundaries stood for a polycrystal. The energies were measured hot, and ours are at 0 K. Works of separation are unchecked."], "members": [{"member": "0.0°, Σ9 (114)[1-10] symmetric tilt boundary", "note": "r²SCAN gives bulk iron a moment of 2.65 μB, where our other three methods give 2.0 to 2.2, so it's the outlier in magnetism, though it's the main method here.", "r²SCAN": 0.28}, {"member": "54.7°, Σ9 (552)/(-1-12)[1-10] asymmetric tilt boundary", "note": "r²SCAN gives bulk iron a moment of 2.65 μB, where our other three methods give 2.0 to 2.2, so it's the outlier in magnetism, though it's the main method here.", "r²SCAN": 0.29}, {"member": "90.0°, Σ9 (221)[1-10] symmetric tilt boundary", "note": "r²SCAN gives bulk iron a moment of 2.65 μB, where our other three methods give 2.0 to 2.2, so it's the outlier in magnetism, though it's the main method here.", "r²SCAN": 0.21}]}]}